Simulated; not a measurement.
{"formula": "SrLaCuSbO6", "space_group": "Pc", "property": "effective masses", "method": {"name": "r²SCAN without spin–orbit coupling or phonons, as the bare bands' conductivity masses, averaged over each edge's carriers at 300 K", "program": "The DFT code and BoltzTraP2 26.3.1", "known_error": "We have no test on magnets or on bands as narrow as its electrons', whose masses depend strongly on the functional, and whose real carriers often hop as small polarons."}, "notes": ["A carrier's mass is the harmonic mean over directions.", "The distance to the next band is the least at one k-point, among the states within 0.1 eV of the edge.", "The masses are averaged over magnetic domains.", "The moments are held in their order, which a real crystal may have lost at 300 K. Another order, even of nearly the same energy, can halve or double a heavy mass.", "Values are capped at 50 mₑ. A heavier mass is only rough, and the interpolation's noise can make it far too light.", "The remaining notes are on the crystal's structure and ground state.", "r²SCAN can choose the wrong magnetic order, or give one to a crystal that really has none."], "caution": "Some of these results are doubtful; see the notes after them.", "values": {"electron_mass_mₑ": 9.1, "electron_masses_by_direction_mₑ": {"along b": 5.2, "along a": 8.3, "normal to the ab plane": "over 50"}, "electron_density_of_states_mass_mₑ": 17, "effective_density_of_conduction_states_at_300_K_per_cm3": 1.7e+21, "distance_to_the_next_conduction_band_of_its_spin_eV": 0.0, "hole_mass_mₑ": 2.1, "hole_masses_by_direction_mₑ": {"at 4° from the normal to the ab plane": 1.1, "along b": 3.4, "at 4° from a": 3.5}, "hole_density_of_states_mass_mₑ": 2.1, "effective_density_of_valence_states_at_300_K_per_cm3": 7.8e+19, "distance_to_the_next_valence_band_of_its_spin_eV": 0.03}, "structure": {"cell": {"a": 5.488, "b": 5.5, "c": 10.092, "beta": 122.23}, "sites": [["Sr", "2a", 0, 0.224, 0], ["La", "2a", 0.4642, 0.2813, 0.495], ["Cu", "2a", 0.238, 0.2484, 0.7496], ["Sb", "2a", 0.7344, 0.2496, 0.2478], ["O", "2a", 0.0073, 0.4743, 0.7945], ["O", "2a", 0.0647, 0.034, 0.292], ["O", "2a", 0.4164, 0.4755, 0.2073], ["O", "2a", 0.475, 0.0363, 0.7016], ["O", "2a", 0.5781, 0.2673, 0.0226], ["O", "2a", 0.8741, 0.2394, 0.4723]], "relaxed_in": "r²SCAN", "starting_structure": "a calculated one from the Materials Project"}, "ground_state": {"method": "r²SCAN", "program": "dft", "energy_above_hull_meV_per_atom": 31, "magnetic_order": "antiferromagnetic"}, "notes_on_the_results": {"notes": ["Electrons: 5.21 mₑ along b, 8.31 along a and 64 normal to the ab plane, with a harmonic mean of 9.15. Their density-of-states mass, with all bands and valleys, is 16.8 mₑ. At the edge's own wavevector, the next band of its spin lies 0.03 eV higher. Among the states within 0.1 eV of the edge, that vertical distance falls to zero.", "The gap of these bands, 1.28 eV, is well under HSE06's, 3.69, but HSE06 can overstate the gaps of such compounds, so either may be the nearer.", "The magnetic cell is twice as large as the crystal's primitive cell. That folds the bands, so the next band can be the same one, brought from another wavevector.", "The remaining notes are on the crystal's structure and ground state.", "Without a U, the gap in r²SCAN of a compound with moments on an open d shell can be several times too narrow."]}, "run_times": {"this_property": ["r²SCAN single point with band energies, 8 runs (40 atoms, 96 k-points, spin-polarised): from 2.9 min (bands at 50 k-points) to 7.5 min (bands at 260 k-points) on 16 vCPUs (AMD EPYC), summing to 42 min.", "BoltzTraP2, band interpolation and Boltzmann transport (40 atoms, 12 bands, 565 irreducible k-points): 9 s on 4 vCPUs (AMD EPYC).", "Together these used 11 vCPU-hours."]}}